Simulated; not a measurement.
{"material": "amorphous SiO₂/largely crystalline HfO₂ with an oxide layer of 75% Tc and 25% B", "family": "dipole layers between amorphous silica and largely crystalline hafnia", "design": {"dopant": "B", "codopant": "Tc", "share": 75}, "added_cations_1e14_per_cm2": {"B": 1.81, "Tc": 5.44}, "method": "Learned potentials made this structure. NEP89 quenched the two films, and PET-MAD relaxed them, and then, with every mass set to 25 u, melted the middle of the stack at 5000 K, held it at 3200 K for 4.5 ps, cooled it to 1400 K in 9 ps and then to 100 K, and relaxed it. r²SCAN at 500 eV (PAW, Γ point, dipole correction) then relaxed it for up to 12 steps, towards 0.12 eV/Å. Atoms tagged 0 stayed where the potentials put them, and those tagged 2 moved as one body. The undoped stacks' and crystalline oxides' values were calculated beforehand in the DFT code, with the same PAW files. A threshold shift is the vacuum step of a blank, which is the same stack with a layer of HfO₂, less this stack's. In trials with Tc alone, no chain of bonds joined the silica to the hafnia in 8 of 11 cells. The shift of such a cell is that of two separate faces with the oxide between them, and not of a bonded gate stack.", "check_against_measurements": "This method missed its check: for six elements, differences between mean shifts were 0.32 V off, where 0.25 was allowed and predicting no change gives 0.44. That supports a large change's direction, and not its size. The other quantities are unchecked. No measured shift was compared for B. No measured shift was compared for Tc.", "limits": "There is no silicon channel, gate metal or fixed charge, and the layer was put at the interface by hand. The potentials have no explicit long-range electrostatics. PET-MAD's energies favour large dipoles more than r²SCAN's do, so it probably exaggerates differences between layers. The slab's free faces can set its gap. The melt's height is fixed by an assumed volume for each oxide, which the added thickness mostly repeats.", "note": "This is one small glass. Its step scatters from glass to glass by 0.6 to 1.2 V, depending on the layer, so only the mean of many is a prediction. A state's shares are as the DFT code divides it among the atoms, and another division would give other shares.", "zero_of_the_shifts": "The blank only adds HfO₂ to HfO₂, which should shift nothing, yet its vacuum step lies 0.26 ± 0.05 V from that of the stack with no layer, for an unknown cause. So the zero of these shifts is unsure by about that much, and those from the blank were mostly more negative than the measured ones.", "r2SCAN": {"vacuum_step_hafnia_less_silica_eV": -2.225, "slab_gap_eV": 0.703, "highest_filled_state_shares": {"O": 0.96, "Si": 0.04, "Hf": 0.0, "Tc": 0.0, "B": 0.0}, "lowest_empty_state_shares": {"O": 0.45, "Si": 0.0, "Hf": 0.03, "Tc": 0.51, "B": 0.0}, "threshold_shift_V": 0.403, "largest_force_left_eV_per_angstrom": 2.197, "dopants": {"B": {"effective_coordination_number": 2.96, "oxygen_bond_angstrom": 1.371, "share_of_its_oxygens_on_Si": 0.0, "share_of_its_oxygens_on_Hf": 0.83}, "Tc": {"effective_coordination_number": 4.18, "oxygen_bond_angstrom": 1.734, "share_of_its_oxygens_on_Si": 0.0, "share_of_its_oxygens_on_Hf": 0.46}}, "Si_O_Si_bridges": 48, "oxygens_on_one_Si": 0, "O_O_bonds": 0}, "structure_from_the_learned_potentials": {"cell_angstrom": [10.5, 10.5, 31.0], "elements": "O O Si O O O O O O Si Si Si Si O O Si O Si O O O Si Si O O Si O O Si O O O O Si O Si Si O O Si O O O O O O O O Si O O O Si O O O O Si Si Si Si O Si Si O O O O O Si O O Hf O O Hf O Hf Hf O O O Hf Hf O O Hf O Hf O Hf O O O Hf O Hf O O O O O Hf O O O O O O O O O O O O O O O O Hf O O Hf Hf O O O Hf O O Hf Hf O O O Hf O O Hf Hf O Hf Hf Hf O O Tc Tc O O Tc O B O O O O O O O Tc O O O O B Tc O O O O O O O O Tc", "tags": "11001001010010001110111011101010100111100110100101100101011000010011101021212121212121112222221211111221222211121111211111121122221122221221212211111111111111111111111111111111", "positions_angstrom": [[0.387, 2.725, 12.239], [4.357, 8.508, 9.655], [0.344, 5.976, 5.977], [9.718, 9.804, 5.166], [5.396, 5.347, 9.868], [4.152, 6.838, 7.664], [7.251, 0.693, 5.05], [9.71, 4.634, 10.729], [0.529, 8.757, 7.284], [6.912, 10.027, 11.098], [0.458, 9.596, 8.656], [3.5, 6.407, 6.237], [5.702, 5.789, 11.408], [6.832, 5.11, 6.527], [0.654, 3.058, 7.709], [5.507, 4.121, 6.395], [6.859, 10.295, 9.514], [9.43, 8.573, 10.904], [7.953, 5.574, 8.928], [6.113, 8.684, 7.67], [1.76, 2.32, 10.047], [5.404, 3.762, 9.48], [8.563, 5.721, 10.431], [4.323, 5.068, 5.78], [0.193, 8.922, 11.871], [1.64, 9.463, 11.356], [9.124, 10.216, 16.418], [5.189, 3.599, 7.904], [0.542, 2.083, 9.006], [5.562, 2.706, 5.524], [7.328, 5.737, 11.496], [8.28, 10.356, 7.253], [7.514, 0.857, 11.712], [6.818, 10.139, 7.936], [4.544, 0.043, 5.134], [1.752, 2.071, 11.669], [4.368, 3.279, 11.994], [5.417, 9.769, 11.651], [9.592, 9.359, 9.494], [5.759, 1.071, 5.687], [3.595, 9.379, 7.284], [5.166, 7.236, 11.794], [4.216, 3.128, 10.371], [9.48, 6.137, 6.907], [2.945, 2.766, 12.518], [8.721, 3.647, 7.257], [3.735, 7.748, 5.275], [1.644, 9.284, 9.73], [0.486, 8.895, 5.65], [9.703, 2.203, 9.946], [9.465, 7.029, 10.546], [1.92, 6.02, 6.455], [4.563, 8.34, 8.088], [8.297, 3.121, 12.193], [1.916, 9.595, 5.205], [6.717, 2.995, 10.125], [0.292, 7.362, 5.081], [4.433, 8.548, 11.259], [6.994, 2.364, 11.635], [8.717, 0.44, 5.782], [3.476, 9.358, 5.656], [0.119, 4.393, 5.498], [10.071, 3.192, 6.492], [9.644, 3.138, 11.304], [9.642, 1.796, 5.78], [0.574, 0.648, 8.28], [2.95, 8.672, 11.885], [1.802, 0.478, 11.88], [5.628, 2.392, 12.496], [8.234, 5.179, 7.394], [7.96, 8.867, 11.504], [5.866, 0.78, 7.283], [6.627, 5.789, 24.423], [5.279, 0.6, 20.519], [4.878, 6.903, 24.132], [1.716, 9.317, 18.487], [6.625, 4.416, 25.896], [3.535, 1.867, 20.513], [1.379, 3.126, 25.524], [6.581, 8.231, 22.022], [3.128, 4.417, 25.894], [6.618, 5.416, 22.219], [8.378, 8.376, 25.519], [10.076, 1.495, 20.461], [1.38, 9.631, 23.937], [1.248, 7.908, 20.072], [8.396, 9.334, 21.841], [10.087, 3.027, 21.884], [3.126, 5.789, 24.421], [3.127, 9.666, 25.895], [10.128, 0.543, 24.419], [10.128, 4.419, 25.896], [3.128, 1.976, 25.95], [6.628, 7.226, 25.948], [10.042, 6.735, 20.649], [1.379, 4.38, 23.94], [2.862, 6.552, 20.314], [9.96, 5.551, 22.35], [3.496, 2.177, 18.36], [3.206, 8.244, 21.606], [5.466, 8.549, 19.806], [8.376, 4.381, 23.941], [8.378, 3.125, 25.523], [3.886, 4.171, 16.671], [10.128, 1.978, 25.948], [3.127, 7.225, 25.946], [4.878, 1.654, 24.133], [10.128, 7.229, 25.947], [8.451, 8.055, 20.256], [1.144, 5.396, 20.498], [6.26, 3.571, 18.086], [8.376, 9.63, 23.935], [0.452, 5.851, 15.846], [10.159, 0.283, 22.244], [0.679, 8.423, 16.98], [3.154, 0.143, 19.288], [8.377, 6.905, 24.132], [0.656, 10.258, 19.971], [8.67, 7.326, 16.244], [4.881, 9.416, 21.732], [3.041, 5.55, 22.247], [3.413, 8.125, 18.717], [6.748, 6.842, 20.422], [6.627, 0.54, 24.423], [10.195, 8.228, 22.1], [3.122, 0.254, 22.123], [10.127, 9.669, 25.889], [1.379, 8.376, 25.52], [4.877, 9.627, 23.938], [1.379, 1.657, 24.133], [8.417, 4.204, 21.864], [1.358, 9.392, 21.748], [4.879, 4.378, 23.938], [6.628, 1.976, 25.949], [6.628, 9.667, 25.894], [4.878, 8.373, 25.522], [7.087, 0.784, 17.931], [8.377, 1.657, 24.132], [3.127, 0.54, 24.424], [1.483, 3.92, 21.817], [1.377, 6.906, 24.131], [4.769, 4.461, 21.79], [10.127, 5.791, 24.424], [4.879, 3.125, 25.522], [2.612, 5.834, 18.313], [5.297, 8.882, 17.464], [6.78, 1.658, 21.028], [4.862, 8.644, 15.671], [8.745, 4.594, 17.487], [8.17, 0.381, 20.51], [2.859, 4.123, 17.989], [10.128, 6.454, 18.509], [4.727, 8.527, 18.665], [8.34, 2.306, 16.009], [5.422, 2.939, 20.528], [5.598, 7.275, 15.049], [6.647, 6.367, 18.372], [6.638, 5.03, 15.805], [4.84, 4.789, 12.359], [9.77, 1.621, 18.435], [8.571, 1.117, 17.18], [6.897, 2.706, 22.474], [8.362, 5.51, 20.349], [3.27, 4.044, 19.923], [2.171, 0.375, 17.218], [2.952, 0.945, 18.139], [10.188, 6.948, 16.854], [8.098, 2.746, 20.296], [3.196, 8.464, 15.515], [6.68, 0.236, 22.36], [1.48, 2.245, 20.522], [1.362, 3.574, 17.501], [5.387, 9.973, 14.793], [4.853, 6.038, 20.465], [3.312, 2.997, 22.218], [7.076, 4.89, 17.417]]}, "structure_after_r2SCAN": {"cell_angstrom": [10.5, 10.5, 31.0], "elements": "O O Si O O O O O O Si Si Si Si O O Si O Si O O O Si Si O O Si O O Si O O O O Si O Si Si O O Si O O O O O O O O Si O O O Si O O O O Si Si Si Si O Si Si O O O O O Si O O Hf O O Hf O Hf Hf O O O Hf Hf O O Hf O Hf O Hf O O O Hf O Hf O O O O O Hf O O O O O O O O O O O O O O O O Hf O O Hf Hf O O O Hf O O Hf Hf O O O Hf O O Hf Hf O Hf Hf Hf O O Tc Tc O O Tc O B O O O O O O O Tc O O O O B Tc O O O O O O O O Tc", "tags": "11001001010010001110111011101010100111100110100101100101011000010011101021212121212121112222221211111221222211121111211111121122221122221221212211111111111111111111111111111111", "positions_angstrom": [[0.379, 2.702, 12.243], [4.367, 8.511, 9.656], [0.344, 5.976, 5.977], [9.718, 9.804, 5.166], [5.391, 5.352, 9.863], [4.152, 6.838, 7.664], [7.251, 0.693, 5.05], [9.7, 4.618, 10.726], [0.529, 8.757, 7.284], [6.908, 10.012, 11.102], [0.458, 9.596, 8.656], [3.5, 6.407, 6.237], [5.703, 5.787, 11.4], [6.832, 5.11, 6.527], [0.654, 3.058, 7.709], [5.507, 4.121, 6.395], [6.854, 10.257, 9.519], [9.428, 8.569, 10.905], [7.956, 5.577, 8.928], [6.113, 8.684, 7.67], [1.753, 2.333, 10.046], [5.409, 3.771, 9.473], [8.564, 5.716, 10.429], [4.323, 5.068, 5.78], [0.194, 8.922, 11.871], [1.64, 9.46, 11.34], [8.43, 10.4, 16.547], [5.189, 3.599, 7.904], [0.541, 2.082, 9.003], [5.562, 2.706, 5.524], [7.329, 5.734, 11.493], [8.28, 10.356, 7.253], [7.495, 0.856, 11.697], [6.818, 10.139, 7.936], [4.544, 0.043, 5.134], [1.75, 2.07, 11.663], [4.361, 3.283, 11.971], [5.409, 9.765, 11.67], [9.593, 9.346, 9.492], [5.759, 1.071, 5.687], [3.595, 9.379, 7.284], [5.163, 7.23, 11.791], [4.216, 3.136, 10.353], [9.48, 6.137, 6.907], [2.941, 2.775, 12.506], [8.721, 3.647, 7.257], [3.735, 7.748, 5.275], [1.643, 9.278, 9.718], [0.486, 8.895, 5.65], [9.704, 2.191, 9.947], [9.468, 7.022, 10.56], [1.92, 6.02, 6.455], [4.563, 8.34, 8.088], [8.297, 3.103, 12.194], [1.916, 9.595, 5.205], [6.725, 3.006, 10.112], [0.292, 7.362, 5.081], [4.427, 8.539, 11.256], [6.992, 2.367, 11.613], [8.717, 0.44, 5.782], [3.476, 9.358, 5.656], [0.119, 4.393, 5.498], [10.071, 3.192, 6.492], [9.64, 3.126, 11.303], [9.642, 1.796, 5.78], [0.574, 0.648, 8.28], [2.936, 8.648, 11.858], [1.812, 0.475, 11.856], [5.622, 2.395, 12.46], [8.234, 5.179, 7.394], [7.966, 8.867, 11.518], [5.866, 0.78, 7.283], [6.882, 6.079, 23.768], [5.477, 0.912, 19.978], [5.134, 7.192, 23.477], [1.949, 9.643, 17.823], [6.881, 4.706, 25.24], [3.766, 2.198, 19.819], [1.635, 3.415, 24.868], [6.85, 8.532, 21.425], [3.384, 4.706, 25.238], [6.887, 5.7, 21.565], [8.634, 8.665, 24.864], [10.36, 1.831, 19.895], [1.636, 9.92, 23.281], [1.505, 8.211, 19.369], [8.66, 9.626, 21.197], [10.402, 3.352, 21.316], [3.382, 6.079, 23.765], [3.383, 9.956, 25.24], [10.384, 0.832, 23.764], [10.383, 4.708, 25.24], [3.384, 2.265, 25.294], [6.884, 7.515, 25.292], [10.303, 7.046, 19.921], [1.635, 4.67, 23.284], [3.143, 6.843, 19.598], [10.247, 5.875, 21.668], [3.719, 2.512, 17.658], [3.432, 8.518, 20.957], [5.667, 8.899, 19.254], [8.632, 4.67, 23.285], [8.634, 3.415, 24.867], [3.622, 4.265, 15.718], [10.384, 2.267, 25.292], [3.383, 7.514, 25.29], [5.134, 1.944, 23.477], [10.384, 7.518, 25.292], [8.698, 8.368, 19.625], [1.42, 5.722, 19.795], [5.845, 4.442, 17.235], [8.632, 9.92, 23.28], [0.678, 6.086, 15.175], [10.388, 0.596, 21.59], [1.006, 8.656, 16.299], [3.386, 0.486, 18.598], [8.633, 7.194, 23.476], [0.902, 10.578, 19.313], [9.044, 7.771, 15.32], [5.094, 9.691, 21.124], [3.302, 5.84, 21.584], [3.664, 8.475, 18.068], [6.998, 7.161, 19.822], [6.883, 0.829, 23.767], [10.464, 8.527, 21.417], [3.338, 0.519, 21.478], [10.383, 9.958, 25.233], [1.635, 8.665, 24.864], [5.133, 9.917, 23.283], [1.635, 1.946, 23.477], [8.714, 4.536, 21.21], [1.629, 9.683, 21.082], [5.134, 4.668, 23.282], [6.884, 2.265, 25.293], [6.884, 9.956, 25.239], [5.134, 8.663, 24.866], [7.066, 1.856, 18.044], [8.633, 1.946, 23.476], [3.383, 0.829, 23.768], [1.774, 4.259, 21.157], [1.633, 7.195, 23.475], [5.031, 4.735, 21.118], [10.382, 6.08, 23.768], [5.134, 3.414, 24.866], [3.145, 6.109, 17.584], [5.564, 9.455, 16.966], [7.036, 1.937, 20.327], [5.356, 9.64, 15.139], [8.332, 5.209, 16.123], [8.416, 0.642, 19.812], [3.07, 4.376, 17.273], [10.174, 6.783, 17.746], [4.966, 8.932, 18.079], [8.265, 2.468, 15.637], [5.709, 3.253, 19.799], [6.526, 8.823, 14.322], [6.867, 6.981, 17.746], [5.949, 6.266, 15.201], [4.844, 4.786, 12.357], [9.904, 1.96, 17.83], [8.445, 1.529, 17.001], [7.067, 2.998, 21.752], [8.606, 5.823, 19.688], [3.551, 4.333, 19.31], [2.381, 0.703, 16.524], [3.168, 1.271, 17.431], [10.425, 7.252, 16.095], [8.504, 3.024, 19.76], [3.862, 9.145, 14.621], [6.983, 0.547, 21.675], [1.729, 2.58, 19.865], [1.452, 4.011, 17.233], [5.519, 11.257, 14.862], [5.13, 6.348, 19.832], [3.587, 3.276, 21.558], [6.767, 5.7, 16.525]]}, "run_times": ["melt and quench of 2 cells with the learned potential PET-MAD, 64 runs (176 atoms): 3,810 to 7,221 s each on 4 vCPUs (AMD EPYC).", "r²SCAN relaxation, 127 runs (176 atoms): 197 to 989 s each on 16 vCPUs (AMD EPYC, Intel Xeon).", "HSE06 single point, 3 runs (176 atoms): 1,290 to 1,454 s each on 16 vCPUs (AMD EPYC, Intel Xeon)."]}